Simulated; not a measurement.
{"formula": "Mg2MnRhAs2", "space_group": "Ibam", "property": "magnetic ground state among collinear orders", "method": {"name": "r²SCAN", "program": "dft", "known_error": "On metals of V to Ni other than oxides and halides in our tests, it told rightly whether a magnet has a net moment or is an antiferromagnet in 82 of 96, made strong magnets' net moments 14% too large on average, and gave moments to 13 of 22 that have no magnetic order. Its competing phases and elements may have used any of our builds. Put on one zero, their energies agreed within 0.13 meV per atom in nine of ten, but about one magnetic run in fifty ended in another state."}, "notes": ["The moments are spins alone, and a site's is that within a sphere whose radius is about 0.4 of its atom's shortest bond.", "Plain r²SCAN's moments in the antiferromagnetic metals that we tested were about right where the measured ones are large, but 1 to 2 μB too high where those are about 2 μB or less. Plain r²SCAN also gives moments, small or large, to many metals that have no magnetic order."], "caution": "Some of these results are doubtful; see the notes after them.", "structure": {"cell": {"a": 5.599, "b": 12.639, "c": 5.774}, "sites": [["Mg", "8j", 0.2236, 0.3395, 0], ["Mn", "4a", 0, 0, 0.25], ["Rh", "4b", 0.5, 0, 0.25], ["As", "8j", 0.231, 0.1283, 0]], "relaxed_in": "r²SCAN", "starting_structure": "a calculated one from the Alexandria database"}, "values": {"magnetic_order": "antiferromagnetic", "kind_of_order_is_decided_in_this_method": true, "net_moment_μB_per_formula_unit": 0.0, "site_moments_μB": {"Mn": [3.62, -3.62]}, "list_of_orders": [{"order": "the ground state's order (spins opposed in all of the Mn–Mn pairs at 2.91 Å, all at 5.60 Å and half at 6.91 Å)", "energy_meV_per_magnetic_atom": -206}, {"order": "spins opposed in all of the Mn–Mn pairs at 2.91 Å, none at 5.60 Å and all at 6.91 Å", "energy_meV_per_magnetic_atom": -187}, {"order": "spins opposed in all of the Mn–Mn pairs at 2.91 Å, none at 5.60 Å and none at 6.91 Å", "energy_meV_per_magnetic_atom": -171}, {"order": "spins opposed in half of the Mn–Mn pairs at 2.91 Å, all at 5.60 Å and half at 6.91 Å", "energy_meV_per_magnetic_atom": -89}, {"order": "parallel spins", "energy_meV_per_magnetic_atom": 0}]}, "ground_state": {"method": "r²SCAN", "program": "dft", "energy_above_hull_meV_per_atom": 74}, "notes_on_the_results": {"notes": ["By their coarse meshes of k-points, the list's energies can be several meV off.", "Spins are opposed in all of the Mn–Mn pairs at 2.89 Å.", "This is the lowest state found from eight collinear starts. The list's distances and energies, per Mn, are from rougher runs with fewer k-points, on the structure relaxed from parallel spins. With the two compared states relaxed and with the full k-points, this state lies 212 meV per Mn below parallel spins. The list leaves out further states, from −71 up."]}}